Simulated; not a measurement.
{"formula": "La4Bi3", "space_group": "I-43d", "property": "phonon-limited electrical resistivity", "method": {"name": "An attempt at harmonic phonons and their coupling to the electrons by linear response in r²SCAN, without spin–orbit coupling, and then at the Boltzmann equation, whose result our own script scales to the converged plasma energy", "program": "dft", "known_error": "In our tests it gave 0.35 to 1.6 times the measured resistivities of 37 compounds, and typically 0.85 times."}, "notes": ["Spin fluctuations are left out, and if they are strong here they would add to the resistivity. Spin–orbit coupling is left out, which may matter with Bi.", "The second relaxation and the linear response have no dispersion forces."], "caution": "Some of these results are doubtful; see the notes after them.", "structure": {"cell": {"a": 9.86}, "sites": [["La", "16c", 0.0707, 0.0707, 0.0707], ["Bi", "12a", 0.375, 0, 0.25]], "relaxed_in": "r²SCAN+rVV10", "starting_structure": "a calculated one from the Materials Project"}, "values": {"resistivity_300K_microohm_cm": null}, "ground_state": {"method": "r²SCAN+rVV10", "program": "dft", "energy_above_hull_meV_per_atom": 16, "magnetic_order": "ferromagnetic"}, "notes_on_the_results": {"notes": ["No value is given. The ground state has moments, which a run in PBEsol didn't keep, and this calculation is of the crystal without them.", "The run's numbers follow all the same. They may be far off.", "The DFT code relaxed the crystal again in r²SCAN, where its volume is 0.7% larger. Linear response gave its harmonic phonons and their coupling to the electrons, on a mesh that stands for a supercell 17 Å wide. The electrons' smearing of 0.4 eV, with which the phonons were calculated, can hide a weak charge-density wave. For the sums over the Fermi surface, the phonons and their coupling were interpolated onto a much denser mesh.", "By the Boltzmann equation, phonons give a perfect crystal 235 μΩ cm at 300 K.", "Carriers, in r²SCAN: a plasma energy of 1.96 eV, 1.33 states per eV per atom at the Fermi level, and a root mean square speed of 0.20 × 10⁶ m/s. The density of states is averaged over much less than 0.1 eV, and a mean over that range differs from it.", "Scattering: λ = 0.75, and λ_tr = 0.77 with each collision counted by how much it turns the current. Half of λ_tr comes from phonons under 7.4 meV. The lifetime, by Drude's formula, is 5.41 fs.", "In μΩ cm, the resistivity is 1207 λ_tr over the square of the plasma energy in eV, times 0.99 for how fully 300 K excites the phonons, and times 0.98 for the rest: the current favours the states that scatter least, and the bands change within kT of the Fermi level. With only the temperature and the phonons' excitation changed, as in Ziman's formula, it rises by 0.340% per K at 300 K, and falls to 52.8 μΩ cm at 77 K, where that formula errs high. Half of the resistivity at 77 K comes from phonons under 6.9 meV.", "The mean free path, weighted by the current, is 1.23 nm. That is so short that a real crystal's resistivity would begin to saturate, below this value. A square wire 8 nm wide along an edge of the cubic cell would have 265 μΩ cm, if its walls scatter every electron diffusely. Wires in other directions may differ: in our two tests on cubic metals, they gave up to 7% more in NiAl, and about twice as much in ReO₃.", "By Drude's formula, the resistivity is scaled from the plasma energy on the Fermi surface's mesh to the converged one. The mean free path isn't scaled, and its change with the mesh isn't given. With an eighth of the points on the mesh for the Fermi surface, the resistivity comes out 4% lower, and the wire's differs by 4%. The full mesh's density of states is within 3% of the converged one. The phonons' own mesh wasn't refined.", "The remaining notes are on the crystal's structure and ground state.", "DFT often gives a metal weak moments that the real one lacks, so this one's may not be real."]}, "run_times": {"this_property": ["r²SCAN single point, 2 runs (14 atoms): 11 s (3×3×3 k-mesh) and 23 s (6×6×6 k-mesh) on 4 vCPUs (AMD EPYC).", "r²SCAN relaxation (14 atoms, 5×5×5 k-mesh, 3 steps): 8 s on 16 vCPUs (AMD EPYC).", "r²SCAN DFPT electron–phonon coupling with its ground state, Boltzmann resistivity and Eliashberg equations (14 atoms, 4×4×4 k-mesh, 2×2×2 q-mesh, 10×10×10 fine k- and q-mesh): 23 min on 60 vCPUs (AMD EPYC).", "Together these used 23 vCPU-hours."]}}